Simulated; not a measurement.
{"formula": "Gd3Pt2In3", "space_group": "P-62m", "property": "relaxed structure and formation energy", "method": {"name": "r²SCAN", "program": "our DFT code", "known_error": "On alloys and other crystals with few anions or none in our tests, it missed measured formation enthalpies by 0.05 eV per atom and volumes by 1.5% on average. Its competing phases and elements may have used any of our builds. Put on one zero, their energies agreed within 0.13 meV per atom in nine of ten, but about one magnetic run in fifty ended in another state."}, "notes": ["A learned potential took the relaxation's first steps, and DFT finished it. No distortion of lower symmetry was looked for, except any that an order of spins or orbitals brings, so the crystal may be unstable against one.", "The values with spin–orbit coupling rest on a further run, with no atom moved and the spins started along c. All the others leave it out. In our tests on six compounds, our DFT code and VASP differed by 0.01 eV per atom on average in the coupling's effect on the formation energy.", "The hull is built from a list of measured and predicted phases of these elements, in the same method. Most of those were relaxed by a learned potential and then loosely by DFT, which in a few left the potential's cell as it was.", "In our tests the cohesive energies of 22 transition metals missed by 0.4 eV per atom on average, and a compound carries its elements' errors in proportion.", "The states at the Fermi level are averaged over about 0.1 eV.", "The formation energy is relative to ferromagnetic hcp Gd, fcc Pt and tetragonal In.", "Our list of phases has no other structure of this formula, so none was compared.", "r²SCAN can choose the wrong magnetic order in a metal."], "caution": "Some of these results are doubtful; see the notes after them.", "structure": {"cell": {"a": 7.709, "c": 3.704}, "sites": [["Gd", "3f", 0.4207, 0, 0], ["Pt", "2d", "1/3", "2/3", 0.5], ["In", "3g", 0.7693, 0, 0.5]], "relaxed_in": "r²SCAN", "before_relaxation": {"source": "a calculated one from the Open Quantum Materials Database", "space_group": "P-62m", "cell": {"a": 7.742, "c": 3.7}, "sites": [["Gd", "3f", 0.4197, 0, 0], ["Pt", "2d", "1/3", "2/3", 0.5], ["In", "3g", 0.7688, 0, 0.5]]}}, "values": {"formation_energy_eV_per_atom": -0.948, "energy_above_hull_meV_per_atom": 26, "cohesive_energy_eV_per_atom": 4.78, "band_gap_eV": 0.0, "states_at_fermi_level_per_eV_per_atom": 0.57, "unenhanced_sommerfeld_coefficient_mJ_per_K2_per_mol_of_atoms": 1.35, "density_g_per_cm3": 10.51, "volume_Å3_per_atom": 23.83, "magnetic_order": "antiferromagnetic", "kind_of_order_is_decided_in_this_method": true, "net_moment_μB_per_formula_unit": 0.0, "formation_energy_with_spin_orbit_eV_per_atom": -0.935, "band_gap_with_spin_orbit_eV": 0.0, "states_at_fermi_level_with_spin_orbit_per_eV_per_atom": 0.56, "dimensions_of_bonding": 3, "is_polar": false, "nearest_neighbours_Å": {"Gd–Pt": 2.96, "Pt–In": 3.04}, "neighbours": {"Gd": "4 Pt at 2.96 Å, 6 In (2 at 3.26 and 4 at 3.37 Å) and 2 Gd at 3.70 Å", "Pt": "6 Gd at 2.96 Å and 3 In at 3.04 Å", "In": "2 Pt at 3.04 Å, 4 In (2 at 3.08 and 2 at 3.70 Å) and 6 Gd (2 at 3.26 and 4 at 3.37 Å)"}, "shortest_distances_of_other_pairs_Å": {"Pt–Pt": 3.7}, "lowest_mixture_of_other_formulas": [{"formula": "GdPtIn", "space_group": "P-62m", "share_of_atoms": 0.417, "formation_energy_eV_per_atom": -1.084, "structure_is_from": "the Materials Project"}, {"formula": "Gd11Pt4In9", "space_group": "Cmmm", "share_of_atoms": 0.333, "formation_energy_eV_per_atom": -0.875, "structure_is_by_analogy": true}, {"formula": "Gd3Pt2In4", "space_group": "P-6", "share_of_atoms": 0.25, "formation_energy_eV_per_atom": -0.923, "structure_is_from": "OQMD"}], "energy_above_that_mixture_meV_per_atom": 26}, "notes_on_the_results": {"notes": ["The relaxed crystal is itself among the listed phases, one from OQMD.", "A non-collinear magnetic order, of which none was calculated, is likely to be lower."]}, "run_times": {"relaxation_and_ground_state": ["The learned potential PET-OMat, first guess at the structure, which DFT may not use (8 atoms): 12 s on 4 vCPUs (AMD EPYC).", "Our DFT code, r²SCAN single point, 6 runs (spin-polarised): from 10 s (8 atoms, 54 k-points) to 48 s (8 atoms, 250 k-points, light settings) on 4 vCPUs (Intel Xeon), summing to 3.4 min.", "Our DFT code, r²SCAN single point, 7 runs (spin-polarised): from 31 s (8 atoms, 1,024 k-points) to 3.4 min (16 atoms, 512 k-points) on 16 vCPUs (Intel Xeon), summing to 8.5 min.", "Our DFT code, r²SCAN relaxation, 4 runs (spin-polarised, 4 steps): from 14 s (8 atoms, 250 k-points) to 4.9 min (16 atoms, 512 k-points) on 16 vCPUs (Intel Xeon), summing to 6.4 min.", "Our DFT code, r²SCAN single point with band energies (16 atoms, 512 k-points, bands at 102 k-points, spin-polarised): 2.8 min on 16 vCPUs (Intel Xeon).", "Our DFT code, r²SCAN single point with density of states (16 atoms, 4×4×4 k-mesh, 8×8×8 k-mesh for the density of states, spin-polarised): 81 s on 16 vCPUs (Intel Xeon).", "Our DFT code, r²SCAN+SOC single point with density of states (16 atoms, 4×4×4 k-mesh, 8×8×8 k-mesh for the density of states): 2.2 min on 16 vCPUs (Intel Xeon).", "Together these used 5.9 vCPU-hours."]}}